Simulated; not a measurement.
{"formula": "KLi2CeI6", "space_group": "R3", "property": "orbital make-up of the electronic states", "method": {"name": "r²SCAN+U (U = 1 eV on Ce), with Löwdin's projections of the states", "program": "dft", "known_error": "We haven't tested it with a U on an f shell, and without a U another choice of orbitals often changes a share by 10 to 60% of itself, and typically moves a centre by 0.1 eV, or by 0.3 for an early metal's d and 0.7 for a metal's p."}, "notes": ["The DFT code projects the states on free atoms' orbitals, made orthogonal by Löwdin's method, and our own script averages over energy, so counts and shares are approximate.", "A shell's centre is the mean energy of the middle 80% of its filled states, over all its element's atoms, and its marks are the means around their 10% and 90% points. Its count includes its share of the bonds, so a formally empty shell has one too.", "Energies are from the valence-band top, and states are counted down to −12 eV, or −17 for K 3p, Ce 5d and I 5p. A shell may have gaps between its marks, so its centre is a mean and needn't be a level. Weight in a distant band can pull a mark far out, and the centre too.", "The U lowers the filled states of the shell that it acts on and raises the empty ones, so these figures depend on its size.", "The shares of the highest filled and the lowest empty state are means over any states that are degenerate with them. Those within 0.3 eV can differ, since a flatter band nearby can outweigh that state.", "The rest of the states lies in shells that aren't named, such as most elements' outer s, or in no orbital, as between the atoms. Most metals' empty p shells aren't projected on, so their neighbours' counts and shares take in part of that weight.", "The d shell of Ce is wide enough to take in part of the neighbours' states, so its weight in the filled states can be too high.", "These states are calculated without spin–orbit coupling, which would split Ce 4f and I 5p.", "The remaining notes are on the crystal's structure and ground state.", "In our tests on UO₂, CeO₂ and CeF₃, the gap in r²SCAN+U was about 1 to 3 eV too narrow (against the measured gaps in Chen and Kaltsoyannis, J. Phys. Chem. C 126, 11426, 2022; Lukens et al., Chemical Science, 2023; and Itoh et al., Journal of Luminescence, 2009).", "r²SCAN+U can choose the wrong magnetic order, or give one to a crystal that really has none."], "caution": "The crystal's structure or ground state is in some doubt; see the notes after the results.", "structure": {"cell": {"a": 7.947, "c": 21.594}, "sites": [["K", "3a", 0, 0, 0], ["Li", "3a", 0, 0, 0.1997], ["Li", "3a", 0, 0, 0.7056], ["Ce", "3a", 0, 0, 0.5143], ["I", "9b", 0.0019, 0.354, 0.4461], ["I", "9b", 0.0685, 0.7311, 0.2759]], "relaxed_in": "r²SCAN+U (U = 1 eV on Ce)", "starting_structure": "a calculated one from the Alexandria database"}, "values": {"filled_shells": {"K 3p": {"electrons_per_atom": 6.0, "centre_eV": -12.99, "lower_mark_eV": -13.0, "upper_mark_eV": -12.9}, "Ce 5d": {"electrons_per_atom": 1.7, "centre_eV": null, "lower_mark_eV": null, "upper_mark_eV": -1.1}, "Ce 4f": {"electrons_per_atom": 1.2, "centre_eV": -0.07, "lower_mark_eV": -1.0, "upper_mark_eV": 0.0}, "I 5p": {"electrons_per_atom": 5.5, "centre_eV": -1.45, "lower_mark_eV": -2.5, "upper_mark_eV": -0.6}}, "shares_within_0.3_eV_of_the_valence_band_top_percent": {"Ce 4f": 99, "I 5p": 1}, "shares_within_0.3_eV_of_the_conduction_band_bottom_percent": {"Ce 4f": 96, "I 5p": 3, "the rest": 1}, "shares_of_the_highest_filled_state_percent": {"Ce 4f": 99, "I 5p": 1}, "shares_of_the_lowest_empty_state_percent": {"Ce 4f": 96, "I 5p": 3, "the rest": 1}, "other_spins_edge_below_the_valence_band_top_eV": 0.45, "other_spins_edge_above_the_conduction_band_bottom_eV": 0.88, "top_and_bottom_have_opposite_spins": false}, "ground_state": {"method": "r²SCAN+U", "program": "dft", "energy_above_hull_meV_per_atom": 41, "magnetic_order": "ferromagnetic", "kind_of_order_is_decided_in_this_method": false}, "notes_on_the_results": {"notes": ["Part of Ce 5d lies far down, among the s bands, which pull its lower mark down to −10.0 eV, and can pull its centre too, which comes out at −2.59 eV, so neither is given as a value.", "The highest energy at which K 3p holds most of the states is −12.97 eV, and the next band begins 1.00 eV above that.", "The remaining notes are on the crystal's structure and ground state.", "The competing phase LiI in space group P6_3mc has its ions in tetrahedra, and isn't the usual form, which is rock salt.", "The magnetic order is undecided, since the lowest states are too close to rank with confidence. The spins lie 7.9 Å or more apart and hardly couple, so they would be paramagnetic at all but the lowest temperatures.", "The electrons with a U may settle in several states, and this is the lowest that a search found in this cell."]}, "run_times": {"this_property": ["r²SCAN+U single point with density of states (10 atoms, 4×4×4 k-mesh, 9×9×9 k-mesh for the density of states, spin-polarised): 2.3 min on 16 vCPUs (Intel Xeon)."]}}